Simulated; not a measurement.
{"formula": "MgIrAs", "space_group": "Pnma", "property": "optical response and colour of a metal", "method": {"name": "r²SCAN", "program": "dft", "known_error": "In our tests on 21 metals, its reflectance near 633 nm missed the measured one by 4 percentage points in the median, but by 19 to 28 in copper, TiN and AuAl₂, and in an earlier test by 38 in VN."}, "notes": ["The spectrum is that of independent particles, without local fields or spin–orbit coupling. The free electrons' damping isn't calculated, but taken as 0.1 eV. The transitions between bands are smeared by 0.1 eV, and their lifetimes, which would smooth peaks and dips, are left out.", "A reflectance is a flat surface's at normal incidence, and the colour is that of its mirror reflection in daylight. They and ε are means over polarisations. The film is free-standing and has that mean ε, and the sunlight is AM1.5G. The sphere is far smaller than the wavelength, and a value for a range is a mean over photon energy. The dip is the lowest clear local minimum from 390 to 750 nm, and its place is only rough.", "The lowest plasmon is taken as the first energy at which ε₁ rises through zero with an ε₂ under 2, or under 5 if that zero is sharp. The strongest peak of energy loss can lie far higher. Over 8 eV ε₁ often grazes zero, so the plasmon can be many eV wide, and another zero could have counted. Its energy hasn't been tested against measurement."], "values": {"unscreened_plasma_energy_of_free_electrons_eV": 3.07, "least_unscreened_plasma_energy_over_polarisations_eV": 2.51, "polarisation_of_plasmon_and_onset": "along b", "lowest_plasmon_eV": 19.7, "interband_onset_eV": null, "reflectance_percent": {"450 nm": 42, "550 nm": 40, "633 nm": 45, "650 nm": 47}, "permittivity_at_633_nm": {"ε1": 2.4, "ε2": 13}, "dip_in_reflectance": {"wavelength_nm": 570, "reflectance_percent": 39}, "interband_ε2": {"0.5 eV": 34, "0.75 eV": 25, "1 eV": 17, "1.25 eV": 21, "1.5 eV": 23, "2 eV": 13, "3 eV": 12, "5 eV": 9.2}, "colour_CIELAB": {"L*": 70, "a*": 3, "b*": -2, "C*": 3}, "sunlight_absorbed_by_an_opaque_piece_percent": 52, "daylight_through_a_10_nm_film_percent": 34, "width_of_hyperbolic_range_eV": 0.0, "absorption_of_a_small_sphere_in_water_um2_per_um3": {"400 to 700 nm": 14, "700 to 1350 nm": 5.4}, "mean_interband_ε2_from_800_to_2500_nm": 23}, "structure": {"cell": {"a": 6.517, "b": 4.144, "c": 7.289}, "sites": [["Mg", "4c", 0.0173, 0.25, 0.175], ["Ir", "4c", 0.1589, 0.25, 0.5519], ["As", "4c", 0.2864, 0.25, 0.8706]], "relaxed_in": "r²SCAN", "starting_structure": "a calculated one from the Alexandria database"}, "ground_state": {"method": "r²SCAN", "program": "dft", "energy_above_hull_meV_per_atom": 92, "magnetic_order": "none"}, "notes_on_the_results": {"notes": ["The free electrons' plasma energy is 3.07 eV (2.5 along a, 3.4 along b and 3.2 along c). The plasmon is given for light polarised along b, where the crystal conducts best. That polarisation's ε₁ first rises through zero at 0.82 eV, but with an ε₂ of 24 that is too damped to count as a plasmon. The lowest zero that is sharp, or has little loss, is the plasmon at 19.70 eV.", "Up to 8 eV, the mean ε₂ of the transitions between bands has a local peak of 23 at 1.4 eV. For light polarised along b, the ε₂ of the transitions between bands is already over 1 at 0.3 eV, the lowest energy that is looked at, so no onset is given. A clear window, in which it stays under 1 just above the plasmon, is looked for only where the plasmon lies under 5 eV.", "At 633 nm, depending on the polarisation, it reflects 43% along a, 43% along b and 49% along c, a contrast of 6 points.", "The absorption of a small sphere of it in water has no strong, clear peak between 0.5 and 5 eV, but rises to 40 μm² per μm³ by 5 eV. The sphere's plasmon needs ε₁ near −3.5 and a small ε₂.", "From 0.56 eV to 1.04 eV, ε₁ is negative for one polarisation and positive for another, and that is the widest of several such stretches. But to count as hyperbolic it has to be larger in size than ε₂ in both, and no such range is 0.05 eV wide. Within that stretch it comes nearest at 0.64 eV, where ε is 3.8 + 20i along a, −6.9 + 36i along b and −8.0 + 43i along c."]}, "run_times": {"this_property": ["r²SCAN single point with independent-particle optics (12 atoms, 320 k-points, 160-point k-mesh for the optics, 165 bands, k·p interpolation between the k-points): 3.2 min on 4 vCPUs (Intel Xeon)."]}}